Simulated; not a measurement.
{"formula": "WAl4", "space_group": "Cm", "property": "relaxed structure and ground state", "method": {"name": "BLYP", "program": "dft", "in_general": "The crystal is relaxed with density functional theory in a plane-wave PAW code, using BLYP, a GGA functional, with spin. DFT starts from a learned potential's guess (PET-MAD or PET-OMat) where that lies near the starting structure, and from the starting structure too where the guess goes far. A few collinear magnetic orders are tried wherever a moment survives, and the relaxation keeps the starting symmetry unless such an order lowers it. All this is at 0 K, for perfectly ordered crystals, without zero-point energy, spin–orbit coupling, a Hubbard U or long-range dispersion forces."}, "values": {"volume_Å3_per_atom": 16.86, "density_g_per_cm3": 5.75, "formation_energy_eV_per_atom": -0.208, "band_gap_eV": 0.0, "magnetic_order": "none"}, "structure": {"cell": {"a": 5.341, "b": 18.108, "c": 5.318, "beta": 100.34}, "sites": [["W", "2a", 0, 0, 0], ["W", "4b", 0.1525, 0.362, 0.6511], ["Al", "2a", 0.4857, 0, 0.8383], ["Al", "2a", 0.84, 0, 0.4833], ["Al", "4b", 0.1724, 0.1173, 0.7768], ["Al", "4b", 0.3204, 0.2406, 0.3978], ["Al", "4b", 0.2893, 0.381, 0.174], ["Al", "4b", 0.3184, 0.0773, 0.3082], ["Al", "4b", 0.4586, 0.251, 0.9072]], "relaxed_in": "BLYP", "starting_structure": "a calculated one from the Materials Project", "before_relaxation": {"space_group": "Cm", "cell": {"a": 5.238, "b": 17.684, "c": 5.199, "beta": 99.7}, "sites": [["W", "2a", 0, 0, 0], ["W", "4b", 0.1607, 0.3634, 0.6632], ["Al", "2a", 0.486, 0, 0.8409], ["Al", "2a", 0.8436, 0, 0.4792], ["Al", "4b", 0.1753, 0.1183, 0.7773], ["Al", "4b", 0.2987, 0.2342, 0.4128], ["Al", "4b", 0.3148, 0.3754, 0.1868], ["Al", "4b", 0.3345, 0.077, 0.3039], ["Al", "4b", 0.4672, 0.2497, 0.9216]]}}, "notes_on_the_results": {"notes": ["Relaxed WAl₄: space group Cm, 15 atoms in the primitive cell, 16.86 Å³ per atom, 5.75 g/cm³", "Neighbours: W1 has 10 Al at 2.56 to 2.88 Å and 2 W at 3.45 Å. W2 has 11 Al at 2.56 to 2.89 Å and 1 W at 3.45 Å. Al1 and Al2 have 9 Al at 2.69 to 3.19 Å and 4 W at 2.73 to 2.89 Å. Al3 and Al5 have 3 W at 2.67 to 2.79 Å and 8 Al at 2.69 to 3.20 Å. Al4 has 8 Al at 2.68 to 3.20 Å and 2 W at 2.75 and 2.81 Å. Al6 has 2 W at 2.56 Å and 10 Al at 2.80 to 3.19 Å [distorted icosahedron]. Al7 has 9 Al at 2.67 to 3.15 Å and 2 W at 2.76 and 2.79 Å.", "Formation energy: −0.208 eV per atom, from bcc W (space group Im-3m) and fcc Al (space group Fm-3m).", "Magnetism: no moments. No lower state came from starting with parallel or opposed spins.", "Band gap (BLYP): none, so it is a metal. The density of states at the Fermi level, averaged over about 0.1 eV, is 0.36 per eV per atom."]}, "run_times": {"this_calculation": ["BLYP single point, 5 runs (15 atoms): from 8 s (135 k-points, light settings) to 16 s (192 k-points, light settings) on 4 vCPUs (AMD EPYC), summing to 61 s.", "BLYP single point, 8 runs: from 8 s (15 atoms, 135 k-points, spin-polarised, light settings) to 51 s (30 atoms, 96 k-points, spin-polarised, light settings) on 16 vCPUs, summing to 3.4 min.", "BLYP relaxation (15 atoms, 216 k-points, 7 steps): 11 s on 16 vCPUs (AMD EPYC).", "BLYP single point with band energies (15 atoms, 216 k-points, bands at 254 k-points): 31 s on 16 vCPUs (AMD EPYC).", "Together these used 70 vCPU-minutes."]}}